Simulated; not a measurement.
{"formula": "NbS2", "space_group": "P6_3/mmc", "property": "band gap", "method": {"name": "HSE06, without phonons or spin–orbit coupling", "program": "dft", "known_error": "In our one test on a magnet of a 4d or 5d metal HSE06's gap was about 2 eV wider than the measured one, and in 44 magnetic insulators of 3d metals it missed by 0.7 eV on average."}, "notes": ["Whether the gap is direct is judged in the zone of the magnetic cell, which is 4 times as large as the crystal's primitive cell and folds its bands.", "An atomic sphere holds only a third to three quarters of a 4d or 5d ion's spin.", "The remaining notes are on the crystal's structure and ground state.", "r²SCAN+rVV10 can choose the wrong magnetic order, or give one to a crystal that really has none."], "caution": "Some of these results are doubtful; see the notes after them.", "structure": {"cell": {"a": 3.34, "c": 12.139}, "sites": [["Nb", "2b", 0, 0, 0.25], ["S", "4f", "1/3", "2/3", 0.1216]], "relaxed_in": "r²SCAN+rVV10", "starting_structure": "a calculated one from the Materials Project"}, "values": {"band_gap_eV": 0.53, "gap_type": "indirect", "least_direct_gap_eV": 0.63, "sizes_of_the_largest_moments_within_atomic_spheres_μB": {"Nb": 0.49}}, "measured": ["Measured: band gap 0 eV (a metal, no gap).", "Measured: band gap 0 eV (2H, a metal, no gap)."], "ground_state": {"method": "r²SCAN+rVV10", "program": "dft", "energy_above_hull_meV_per_atom": 0, "band_gap_eV": 0.15, "magnetic_order": "antiferromagnetic"}, "notes_on_the_results": {"notes": ["HSE06 can hold up moments and open a false gap in a compound of a 4d or 5d metal that is really a metal, as many ruthenates and molybdates are.", "The remaining notes are on the crystal's structure and ground state.", "In its magnetic order, a distortion shifts atoms by up to 0.02 Å, which is averaged out in the structure that is given.", "Calculated moments can open a gap as narrow as this crystal's in one that is really a metal, as r²SCAN's do in TaSe₂, though a real gap may also be wider."]}, "run_times": {"this_property": ["HSE06 single point with band energies, 2 runs (24 atoms, 24 k-points, spin-polarised): 13 min (bands at 4 k-points) and 17 min (bands at 7 k-points) on 16 vCPUs (AMD EPYC).", "PBEsol+U single point (24 atoms, 6 k-points, spin-polarised): 8 s on 4 vCPUs (AMD EPYC).", "HSE06 single point (24 atoms, 24 k-points, spin-polarised): 6.4 min on 16 vCPUs (Intel Xeon).", "Together these used 9.6 vCPU-hours."]}}